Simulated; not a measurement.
{"step": "Al(C2H5)3* → Al(C2H5)2* + C2H5*", "covered_by": "Cu*, 32 in the cell, or 21.9 a nm²", "face": "θ-CuAl₂(001)", "about": "Part of a network of reactions for the thermal atomic layer deposition of CuAl2 on itself. The slab was cut from the crystal at rev-vdW-DF2's lattice (a = 6.044, c = 4.870 Å), and is 7.1 Å thick, with its lowest 55% of atoms held and Al outermost. In rev-vdW-DF2 it had the lowest surface energy of 29 endings of 9 low-index faces that aren't polar, each in its smallest cell, at chemical potentials midway between those of the film's equilibria with its two neighbouring solids. In rev-vdW-DF2's tests of this slab with Cl, CO and an adatom, a finer k-mesh than the energies' moved an energy of adsorption by up to 0.07 eV (5.8%), a wider cell (where the site was the same) by 0.02 eV (1.8%), and more held layers by 0.10 eV (8.0%), where the percentages are of those energies' mean size. The film is taken to be this form of the crystal, though it may grow in another, or be amorphous.", "method": "Plane-wave PAW DFT in our DFT code. rev-vdW-DF2 made the structures and vibrations, from starts that learned potentials proposed, and r²SCAN+rVV10, optB88-vdW and RPBE are single points on those structures. optB88-vdW is close kin to rev-vdW-DF2, so their agreement shows little. RPBE has no dispersion, so it binds large fragments too weakly, to the slab and to each other. A star marks what is adsorbed. Energies are electronic, with no zero-point energy unless they say so. PET-MAD ran with D3 dispersion. The slab is Al64Cu24, with its lowest 48 atoms held, in a cell of 1.46 nm² by 27.5 Å, with a dipole correction. Its k-mesh is 3×3 for structures and 3×3 for energies, which are extrapolated from a Gaussian smearing of 0.2 eV. Each energy had a search for lower electronic states. rev-vdW-DF2's also tested for a magnet, and the other methods have spin only where it found one. In a bond or a structure the slab's atoms are marked (s) and the layer's (l), and z is from the slab's highest atom under the layer alone. Atoms count as bonded within 1.22 times the sum of their covalent radii plus 0.1 Å, and hollows of different stacking aren't told apart. Wavenumbers are with the slab held still, so by the reduced mass the stretch of a bond to one of its atoms is too low, by up to about half where that atom is much the lighter. The layer is held still too, so the stretch of a heavy atom's bond to one of its light atoms can be several times too low. The layer serves as the surface. Its atoms stay near their places in the lowest arrangement found in which all touch the slab, and none of the slab's moves by over about 1.8 Å. Each energy is taken against that layer alone. Whatever the equation names is added to the whole layer. Whether such a layer would form, or last at a process's temperature, isn't tested here. Each reactant and product is at its lowest found, in a cell of its own with the whole layer.", "the_layer_alone_in_rev-vdW-DF2": {"copies_by_their_bonds": {"Cu to 2 Al": 9, "Cu to 4 Al and 1 Cu": 8, "Cu to 1 Al": 6, "Cu to 3 Al": 5, "Cu to 7 Al and 1 Cu": 2, "Cu to 6 Al and 1 Cu": 1, "Cu to 6 Al and 2 Cu": 1}, "contacts_of_bonding_length_between_copies": {"Cu–Cu": 73}, "it_rebuilds_the_face": "It moves atoms of the slab by up to about 1.6 Å."}, "search": "The learned potential PET-MAD began 18 scans and 40 guesses with the bonds half made, and refined the lowest. DFT tried 3 of its lowest paths, and a lower one may exist. Moves between sites are taken to be faster than the step.", "known_errors": ["Against 15 barriers of small molecules on Ru, Rh, Ir and NiAl, derived from measurements (three are those of functionals that match molecular beams, one of them RPBE), the mean absolute error was 0.41 eV (46% of the mean size) in rev-vdW-DF2, 0.50 (55%) in r²SCAN+rVV10, 0.35 (39%) in optB88-vdW and 0.16 (18%) in RPBE. On average rev-vdW-DF2 put the 7 from the gas 0.56 eV (77%) too low, the 5 splittings on the surface 0.29 eV (31%) too low and the 3 recombinations 0.28 eV (22%) too high. In rev-vdW-DF2, 29 differences between them of over 0.2 eV (0.87 on average) were 58% off, and 86% had the right sign. So rev-vdW-DF2 missed our pass mark (0.2 eV and 25%, with differences under 50% off and 85% right in sign). RPBE met it. Trends between faces are barely tested. No measured case had a halogen, a precursor or a large ligand, or was on Mo or a silicide.", "In all 26 whole reactions that were checked against tabulated enthalpies (of metal halides, carbonyls and RuO₄), all four methods put the way from the gaseous precursor to the film too far uphill, by a mean 1.6 to 1.9 eV a molecule (47% to 57% of the mean size). Their spread doesn't show this error, and how it's shared among the steps is unknown.", "That check is of clean faces. Among spectators only two values were checked, water's binding among O on Ru and CO's barrier to burning among O on Rh (with 0.44 of a layer, against the measured 0.5), and the mean absolute error was 0.18 eV (20% of the mean size) in rev-vdW-DF2, 0.33 (37%) in r²SCAN+rVV10, 0.18 (21%) in optB88-vdW and 0.27 (30%) in RPBE. These are too few for a pass.", "A lower arrangement may exist. A fragment that is no step's reactant has seldom had such a start.", "Of 161 random states and tops on covered faces, a search twice as long from another seed found one lower by over 0.1 eV for 29 (18%), by 1.12 eV at most, and only a higher one for 25. It found one for 1 of the 2 that had none.", "In 14 random cases with no spin in the narrower cells, VASP's r²SCAN+rVV10 gave the saddles' heights over their two ends within 0.008 eV of this program's on average (1.0% of their mean size), and 0.04 eV at worst."], "outcome": "The top is a saddle that was converged on DFT's forces, with a negative curvature along its mode. DFT relaxations from its two sides gave the structures before and after it. Those could stop at 0.05 eV/Å, so either may be a shelf and no true minimum.", "top_above_the_reactants_eV": {"covered": {"r²SCAN+rVV10": 0.45, "optB88-vdW": 0.3, "RPBE": 0.29}, "clean": {"rev-vdW-DF2": 0.15, "r²SCAN+rVV10": 0.05, "optB88-vdW": 0.23, "RPBE": 0.27}}, "top_above_the_free_molecule_eV": {"covered": {"rev-vdW-DF2": -1.53, "r²SCAN+rVV10": -2.11, "optB88-vdW": -1.56, "RPBE": 0.06, "range": "2.17 eV, 165% of their mean size (0.58 eV without RPBE)", "signs": "differ, but only by RPBE's"}, "clean": {"rev-vdW-DF2": -1.08, "r²SCAN+rVV10": -1.29, "optB88-vdW": -1.07, "RPBE": 0.25}}, "rise_of_the_top_from_the_clean_face_eV": {"rev-vdW-DF2": -0.46, "r²SCAN+rVV10": -0.82, "optB88-vdW": -0.5, "RPBE": -0.19, "range": "0.63 eV, 128% of their mean size (0.36 eV without RPBE)", "signs": "agree"}, "rates": {"about": "By transition-state theory, at kT/h over the highest in free energy of the top and the two sides, with no tunnelling, diffusion or count of equivalent paths. Where two fragments meet, a constant is per site, and is to be multiplied by both coverages. The adsorbate's atoms vibrate harmonically on a rigid slab, with imaginary modes and those under 50 cm⁻¹ raised to that, which understates the entropy of what is loosely bound. They leave out the layer's own vibrations and the entropy of its arrangements. The products apart have no energy here, so no rise to them is counted.", "°C": [200, 300, 400], "forward": {"rev-vdW-DF2_zero_point_change_to_the_top_eV": -0.03, "rev-vdW-DF2_prefactor_over_the_top_at_300_°C_per_s": "2.1e+13", "log10_rate_constant_per_s": {"rev-vdW-DF2": [9.9, 10.5, 11.0], "r²SCAN+rVV10": [8.8, 9.6, 10.2], "optB88-vdW": [10.3, 10.9, 11.3], "RPBE": [10.5, 11.0, 11.4], "range": [1.7, 1.4, 1.2], "range_without_RPBE": [1.5, 1.3, 1.1]}}, "from_the_gas": {"about": "Of an ideal gas that is trapped at every collision, and then either leaves or takes this step, on 15 sites a nm².", "collisions_per_site_and_s_at_10_Pa": [7600.0, 6900.0, 6300.0], "log10_chance_per_collision": {"rev-vdW-DF2": [0.0, 0.0, 0.0], "r²SCAN+rVV10": [0.0, 0.0, 0.0], "optB88-vdW": [0.0, 0.0, 0.0], "RPBE": [-6.9, -6.6, -6.4], "range": [6.9, 6.6, 6.4], "range_without_RPBE": [0.0, 0.0, 0.0]}}}, "in_rev-vdW-DF2": {"apart": {"Al(C2H5)3*": "Al to 4 Cu; C to 1 Cu (×3)"}, "along_the_path": {"before": {"eV_against_the_top_on_the_structures_mesh": -0.33, "parting_Al1–C9_Å": 2.11, "bonded": "Al to 4 Cu; C to 1 Cu (×2)"}, "top": {"eV_against_the_top_on_the_structures_mesh": 0.0, "parting_Al1–C9_Å": 3.07, "bonded": "Al to 4 Cu; C to 1 Cu (×2)"}, "after": {"eV_against_the_top_on_the_structures_mesh": -0.09, "parting_Al1–C9_Å": 3.66, "bonded": "Al to 4 Cu; C to 2 Cu; C to 1 Cu"}}, "at_the_top": {"bonds_to_the_slab_Å": {"Al1–Cu(l)": [2.41, 2.5, 2.53, 2.73], "C9–Cu(l)": [2.0], "C16–Cu(l)": [2.17]}, "own_bonds_Å": {"Al1–C2": 1.99, "C2–C5": 1.53, "C9–C12": 1.53, "Al1–C16": 2.14, "C16–C19": 1.54}, "bader_charge_e": 0.34, "bader_charges_e": {"Al1": 1.89, "C2": -0.64, "C5": 0.03, "C9": -0.23, "C12": 0.04, "C16": -0.6, "C19": 0.03}, "work_function_eV": {"the_layer_alone": 4.7, "with_it": 4.37}, "wavenumbers_cm-1": "93i 49 56 65 78 91 100 104 124 144 157 187 196 209 219 238 277 293 401 406 464 542 570 597 865 878 895 929 931 933 981 982 995 1129 1149 1157 1183 1197 1208 1345 1356 1364 1370 1382 1389 1417 1434 1435 1437 1442 1447 2772 2823 2857 2893 2900 2906 2924 2928 2936 2944 2965 2985 2985 2986 3001", "structure_Å": "Al1 0.00 0.00 3.79; C2 1.40 -0.52 5.11; H3 0.93 -0.48 6.11; H4 2.15 0.29 5.11; C5 2.09 -1.86 4.90; H6 2.59 -1.90 3.91; H7 1.38 -2.71 4.93; H8 2.87 -2.06 5.65; C9 -1.58 -2.56 4.39; H10 -1.39 -3.66 4.39; H11 -0.85 -2.19 5.13; C12 -3.02 -2.30 4.84; H13 -3.75 -2.77 4.17; H14 -3.20 -2.68 5.86; H15 -3.25 -1.22 4.85; C16 -1.29 1.35 4.84; H17 -1.47 0.45 5.47; H18 -2.32 1.69 4.66; C19 -0.51 2.41 5.63; H20 -0.96 2.60 6.62; H21 0.54 2.13 5.80; H22 -0.50 3.37 5.08; Cu(l) -1.16 -1.84 2.57; Cu(l) -1.33 1.69 2.70; Cu(l) 1.31 1.87 2.30; Cu(l) 0.02 -0.03 1.26"}}, "doubts": ["Some of these results are doubtful; see the notes after them."], "notes_on_the_results": {"doubts": ["Al(C2H5)3* moves distant atoms of the slab or the layer by up to 1.19 Å, so its energy may include a change of the face itself.", "In rev-vdW-DF2 1 of 5 starts of Al(C2H5)3* didn't stay as they were. The lowest of those moved an atom of the surface by 2.4 Å, 0.29 eV below the given state, which may be short-lived.", "The top moves distant atoms of the slab or the layer by up to 1.44 Å, so its energy may include a change of the face itself.", "The top is taken against the reactant's rearranged layer too.", "The layer itself may not last. In rev-vdW-DF2 a structure of it in which one of the slab's atoms left its site lay 0.98 eV lower, and was set aside."]}, "run_times": ["a search for a fragment's layers with the learned potential PET-MAD (123 atoms): 3,510 s on 16 vCPUs (AMD EPYC).", "anneals by molecular dynamics, and relaxations with a learned potential, and not DFT (120 atoms): 101 s on one shared H100.", "relaxations with a learned potential, and not DFT (120 atoms): 2 s on one shared H100.", "rev-vdW-DF2 relaxation of a slab in our DFT code, 4 runs (120 atoms): 137 to 275 s each on 32 vCPUs (AMD EPYC).", "rev-vdW-DF2 single point on a slab in our DFT code, with a search for lower electronic states, 6 runs (120 to 142 atoms): 61 to 880 s each on 16 vCPUs (AMD EPYC, Intel Xeon).", "a search for a fragment's poses with the learned potential PET-MAD (142 atoms): 4,363 s on 16 vCPUs (Intel Xeon).", "a search for a step's saddles with the learned potential PET-MAD (142 atoms): 2,237 s on 16 vCPUs (AMD EPYC).", "rev-vdW-DF2 search for a saddle and its ends in our DFT code, with the learned potential PET-MAD choosing the steps (142 atoms): 2,448 s on 32 vCPUs (Intel Xeon).", "r²SCAN+rVV10 single point on a slab in our DFT code, with a search for lower electronic states, 3 runs (120 to 142 atoms): 253 to 599 s each on 16 vCPUs (AMD EPYC, Intel Xeon).", "optB88-vdW single point on a slab in our DFT code, with a search for lower electronic states, 3 runs (120 to 142 atoms): 73 to 288 s each on 16 vCPUs (AMD EPYC, Intel Xeon).", "RPBE single point on a slab in our DFT code, with a search for lower electronic states, 3 runs (120 to 142 atoms): 63 to 171 s each on 16 vCPUs (AMD EPYC, Intel Xeon).", "rev-vdW-DF2 force constants of an adsorbate by finite differences in our DFT code, 4 runs (142 atoms): 1,301 to 2,227 s each on 16 vCPUs (AMD EPYC, Intel Xeon).", "rev-vdW-DF2 relaxation of a slab in our DFT code (120 atoms): 409 s on 16 vCPUs (AMD EPYC)."]}